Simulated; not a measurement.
{"formula": "Y2NiAu3Al4", "space_group": "P-4m2", "property": "Mössbauer parameters", "of": {"nucleus": "197Au"}, "method": {"name": "r²SCAN", "program": "dft", "known_error": "Those of linear gold(I) were 11 to 38% too small, and those of square-planar gold(III) up to 1.9 mm/s off, most of all where the measured one is near zero."}, "notes": ["Spin–orbit coupling is left out, which can move the gradients at and beside Au. In our tests it moved some heavy elements' by next to nothing, and Bi's in Bi₂Se₃ by over half.", "The line was fitted to shifts from −1.47 to +2.45 mm/s, so one outside that range may be further off."], "caution": "Some of these results are doubtful; see the notes after them.", "values": {"sites": {"Au1": {"isomer_shift_mm_per_s": null, "quadrupole_splitting_mm_per_s": -0.24, "Vzz_1e21_V_per_m2": -2.29, "asymmetry": 0, "Vzz_axis": "along c"}, "Au2": {"isomer_shift_mm_per_s": null, "quadrupole_splitting_mm_per_s": 0.65, "Vzz_1e21_V_per_m2": 6.06, "asymmetry": 0.22, "Vzz_axis": "along c (towards a neighbouring Al)"}}}, "structure": {"cell": {"a": 4.222, "c": 10.488}, "sites": [["Y", "2g", 0, 0.5, 0.2415], ["Ni", "1a", 0, 0, 0], ["Au", "1b", 0.5, 0.5, 0], ["Au", "2g", 0, 0.5, 0.6401], ["Al", "1c", 0.5, 0.5, 0.5], ["Al", "1d", 0, 0, 0.5], ["Al", "2g", 0, 0.5, 0.8774]], "relaxed_in": "r²SCAN", "starting_structure": "a calculated one from the Alexandria database"}, "ground_state": {"method": "r²SCAN", "program": "dft", "energy_above_hull_meV_per_atom": 60, "magnetic_order": "none"}, "notes_on_the_results": {"notes": ["The parameters are for atoms at rest. Velocities are for the γ ray of 77.3 keV. The splitting has the sign of eQVzz, for the ground level's tabulated quadrupole moment Q of +547 mb (Stone, IAEA, INDC(NDS)-0833, 2021). A site's number counts its element's sites in the structure's order.", "At Au1 the isomer shift comes out as +4.86 mm/s.", "At Au1, a coarser mesh of k-points changes the quadrupole splitting by 0.03 mm/s.", "At Au2 the isomer shift comes out as +5.72 mm/s.", "By Löwdin's projections in the DFT code, Au1's d orbitals hold 9.55 electrons, and dxy + dx²−y² − (dxz + dyz)/2 − dz² is 0.00, with z along the axis of Vzz; Au2's d orbitals hold 9.54 electrons, and dxy + dx²−y² − (dxz + dyz)/2 − dz² is +0.01, with z along the axis of Vzz. These counts move charge from anions to cations, so they compare only between sites with like neighbours, and to about 0.03 electron. A positive imbalance makes Vzz more positive, but uneven p orbitals, which aren't counted, often outweigh it.", "The isomer shift is against a source in Pt, from the density at the nucleus by a straight line that is fitted to the measured shifts of 12 sites. It misses those by nearly a fifth of their range, so the shift isn't given as a value."]}, "run_times": {"this_property": ["r²SCAN single point with electric field gradients (10 atoms, 2,250 k-points): 2.7 min on 4 vCPUs (Intel Xeon).", "r²SCAN single point with electric field gradients on a coarser k-mesh as a check (10 atoms, 968 k-points): 1.7 min on 4 vCPUs (Intel Xeon).", "r²SCAN single point (10 atoms, 486 k-points): 38 s on 4 vCPUs (AMD EPYC).", "Together these used 20 vCPU-minutes."]}}